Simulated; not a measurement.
{"formula": "KTmSiS4", "space_group": "P2_1", "property": "refractive index and optical absorption", "method": {"name": "r²SCAN by independent particles, moved to HSE06's gap, without excitons, local fields, phonons or spin–orbit coupling", "program": "our DFT code", "known_error": "We have no test with 4f electrons held in the core, and in our tests on 54 other crystals with direct gaps over 1.2 eV, it missed the refractive index measured below the gap by 3% on average."}, "notes": ["The 4f electrons of Tm are held in the core, so every transition from or to them is missing, and the real crystal can absorb light below these onsets.", "The onsets share the error of HSE06's gap. In our tests on six semiconductors with 4f electrons in the core, HSE06's gap was narrower than the measured one, mostly an edge of absorption, by 0.35 eV on average and by up to 0.6.", "Coordinates of k are in the reciprocal axes of the conventional cell.", "The remaining notes are on the crystal's structure and ground state.", "Tm is calculated as trivalent, with its 4f electrons held in the core, so their moment and levels are left out. Its PAW file is pslibrary's, regenerated with an added f projector that was set by agreement with VASP.", "Tm's empty 4f level may really lie below the conduction band, and narrow the gap.", "The gap in r²SCAN is usually too narrow, unless a real 4f level lies inside it."], "values": {"refractive_index_at_long_wavelengths": 2.13, "electronic_permittivity": 4.52, "refractive_index_at_589_nm": 2.2, "refractive_index_at_589_nm_by_polarisation": {"nearly perpendicular to the ab plane": 2.15, "along b": 2.2, "at 3° from a": 2.25}, "birefringence_at_long_wavelengths": 0.087, "birefringence_at_589_nm": 0.103, "abbe_number": 22, "onset_of_direct_absorption_at_1_per_μm_eV": 4.21, "onset_above_band_gap_eV": 0.25, "onset_of_direct_absorption_at_10_per_μm_eV": 4.67, "direct_absorption_at_589_nm_per_μm": 0, "efficiency_of_an_ideal_solar_cell_0.5_μm_thick_by_direct_absorption_percent": 0.0}, "structure": {"cell": {"a": 6.337, "b": 6.58, "c": 8.572, "beta": 107.47}, "sites": [["K", "2a", 0.2336, 0, 0.4358], ["Tm", "2a", 0.2702, 0.0221, 0.9505], ["Si", "2a", 0.2776, 0.4836, 0.1724], ["S", "2a", 0.0738, 0.4258, 0.9311], ["S", "2a", 0.0786, 0.485, 0.3285], ["S", "2a", 0.4774, 0.7492, 0.1977], ["S", "2a", 0.4786, 0.7513, 0.782]], "relaxed_in": "r²SCAN", "starting_structure": "a guess, made by putting other elements into another crystal's structure, and relaxing or resizing it with learned potentials"}, "ground_state": {"method": "r²SCAN", "program": "our DFT code", "energy_above_hull_meV_per_atom": 0, "magnetic_order_without_4f_moments": "none"}, "notes_on_the_results": {"notes": ["Every transition is moved up by 0.64 eV, which makes the least direct gap 4.00 eV, as in HSE06. The band gap in HSE06 is 3.96 eV, and without phonons nothing is absorbed between the two.", "The transition across r²SCAN's least direct gap, at the zone-boundary point k = (0.5, 0, −0.5), is forbidden or nearly so: its Kane energy 2|p|²/m is under 0.01 eV. The first transition at that point whose mean Kane energy is 1 eV or more lies 1.05 eV higher.", "Some polarisation reaches 1 per μm at 4.19 eV, and at 4.29 eV all of them do, a spread of 0.10 eV. The first polarisation lies perpendicular to the bc plane and the last along b, 90° apart.", "Up to 11 eV, the mean ε₂, smoothed by 0.1 eV, has a peak of 8.3 at 8.1 eV."]}, "run_times": {"this_property": ["Our DFT code, HSE06 single point with band energies (14 atoms, 18 k-points, bands at 8 k-points): 2.8 min on 16 vCPUs (Intel Xeon).", "Our DFT code, r²SCAN single point with independent-particle optics (14 atoms, 54 k-points, 121 bands, k·p interpolation between the k-points): 1.8 min on 4 vCPUs (Intel Xeon).", "Our DFT code, r²SCAN single point with independent-particle optics (14 atoms, 54 k-points, 1 k-point for the optics, 38 empty bands): 48 s on 4 vCPUs (Intel Xeon).", "Together these used 55 vCPU-minutes."]}}